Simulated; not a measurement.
{"formula": "GaPBr", "space_group": "R-3m", "property": "refractive index and optical absorption", "method": {"name": "r²SCAN+rVV10 by independent particles, moved to HSE06's gap, without excitons, local fields, phonons or spin–orbit coupling", "program": "dft", "known_error": "In our tests on 54 crystals with direct gaps over 1.2 eV, it missed the refractive index measured below the gap by 3% on average, while Abbe numbers were about a quarter too high, and absorption near the edge was often only half the measured."}, "notes": ["Local fields would lower the index and the absorption most for light polarised perpendicular to its layers. In our tests on four layered semiconductors, that index less the one within the layers was 0.2 to 0.6 too high, so a large birefringence may be half the real one, and a small one many times too small or of the wrong sign.", "The onsets share the error of HSE06's gap. In our tests on 150 semiconductors to which it gave 1 to 4 eV, HSE06 missed the measured gap by 0.3 eV on average, and was up to about 1 eV too narrow in ionic ones.", "Coordinates of k are in the reciprocal axes of the conventional cell."], "caution": "Some of these results are doubtful; see the notes after them.", "values": {"refractive_index_at_long_wavelengths": 2.47, "electronic_permittivity": 6.1, "refractive_index_at_589_nm": 2.66, "refractive_index_at_589_nm_by_polarisation": {"across c": 2.62, "along c": 2.72}, "birefringence_at_long_wavelengths": 0.149, "birefringence_at_589_nm": 0.097, "abbe_number": null, "onset_of_direct_absorption_at_1_per_μm_eV": 2.62, "onset_above_band_gap_eV": 1.1, "onset_of_direct_absorption_at_10_per_μm_eV": 3.37, "direct_absorption_at_589_nm_per_μm": 0.16, "efficiency_of_an_ideal_solar_cell_0.5_μm_thick_by_direct_absorption_percent": 8.7}, "structure": {"cell": {"a": 3.898, "c": 33.94}, "sites": [["Ga", "6c", 0, 0, 0.2225], ["P", "6c", 0, 0, 0.4676], ["Br", "6c", 0, 0, 0.2894]], "relaxed_in": "r²SCAN+rVV10", "starting_structure": "a calculated one from the Alexandria database"}, "ground_state": {"method": "r²SCAN+rVV10", "program": "dft", "energy_above_hull_meV_per_atom": 27, "magnetic_order": "none"}, "notes_on_the_results": {"notes": ["Every transition is moved up by 0.51 eV, which makes the least direct gap 1.52 eV, as in HSE06. That is also its band gap.", "The transition across r²SCAN+rVV10's least direct gap, at the zone-boundary point k = (0, 0, 1.5), is forbidden or nearly so: its Kane energy 2|p|²/m is under 0.01 eV. The first transition at that point whose mean Kane energy is 1 eV or more lies 1.08 eV higher.", "Direct absorption that is under 1 per μm, but can still matter in a thick piece, begins at the least direct gap of 1.52 eV.", "Some polarisation reaches 1 per μm at 2.59 eV, and at 3.42 eV all of them do, a spread of 0.83 eV. By axis, it is first reached at 2.59 eV across c and 3.42 eV along c.", "Up to 9 eV, the mean ε₂, smoothed by 0.1 eV, has peaks of 4.9 at 3.9 eV, 16 at 5.6 eV and 5.2 at 8.2 eV.", "Light of 589 nm lies above the direct gap, so the index there is the real part of a complex one, which we haven't tested and which can change fast with the wavelength. The mean index rises by 0.1714 from 656 to 486 nm, for an Abbe number of 9.7, which doesn't count, since the crystal absorbs at or near those wavelengths.", "Sunlight (AM1.5G) offers 28.3 mA/cm² above the band gap of 1.52 eV, of which a film 500 nm thick on a mirror, with no reflection at its front, absorbs 7.9. With only the radiative loss of a perfect absorber with that gap, a film's efficiency would be 8.7%.", "Spin–orbit coupling, which is left out, narrows the band gap by 0.09 eV, and may move the onsets by as much.", "The remaining notes are on the crystal's structure and ground state.", "The crystal's relaxation began in space group C2/m with 6 atoms in the primitive cell, and ended within 0.03 Å of the higher symmetry of space group R-3m.", "At its size, the gap in r²SCAN+rVV10 is typically 20 to 40% too narrow, by our tests, and can be under half the real one."]}, "run_times": {"this_property": ["HSE06 single point with band energies (6 atoms, 98 k-points, bands at 5 k-points): 13 s on 16 vCPUs (Intel Xeon).", "r²SCAN+rVV10 single point with independent-particle optics (6 atoms, 98 k-points, 53 bands, k·p interpolation between the k-points): 31 s on 4 vCPUs (Intel Xeon).", "r²SCAN+rVV10 single point with independent-particle optics (6 atoms, 98 k-points, 1 k-point for the optics, 10 empty bands): 16 s on 4 vCPUs (Intel Xeon).", "Together these used 6.6 vCPU-minutes."]}}